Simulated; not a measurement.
{"formula": "BaCaZnS3", "space_group": "Cmcm", "property": "infrared spectrum", "method": {"name": "r²SCAN, from the harmonic vibrations at Γ and the Born charges", "program": "our DFT code", "known_error": "In our tests of r²SCAN on 200 measured infrared and Raman lines of 41 crystals, half of the frequencies were within 1.6% and nine in ten within 7%, soft ones worst, but no intensity was compared with a measurement."}, "notes": ["By symmetry, the optical modes are 5Ag + 4B1g + B2g + 5B3g, seen in Raman spectra alone; 6B1u + 6B2u + 4B3u, seen in infrared spectra alone; and 2Au, seen in neither.", "Only a few kinds of bond are examined in naming a mode's motion, so it may also stretch others.", "The lines are at their harmonic, transverse frequencies. Stability away from Γ wasn't calculated. Intensities are areas, averaged over directions and for a mole of the formula as it's written. A relative one has the largest as 100, and is null where symmetry forbids the line. Brackets give the direction of the field that is absorbed. Only the main shares of the kinetic energy are given.", "The remaining notes are on the crystal's structure and ground state.", "The gap in r²SCAN is typically 20 to 30% too narrow, by our tests."], "values": {"infrared_active_lines": 16, "strongest_line_cm-1": 203, "its_intensity_km_per_mol": 618, "total_intensity_km_per_mol": 2055, "highest_polar_longitudinal_frequency_cm-1": 337, "lines": [{"frequency_cm-1": 51, "symmetry": "B1u (∥ c)", "relative_intensity": 5, "raman_active": false, "kinetic_energy": "Ba 48%, S 23%, Zn 17%"}, {"frequency_cm-1": 54, "symmetry": "B3g", "relative_intensity": null, "raman_active": true, "kinetic_energy": "Ba 89%"}, {"frequency_cm-1": 61, "symmetry": "B1g", "relative_intensity": null, "raman_active": true, "kinetic_energy": "Ba 79%"}, {"frequency_cm-1": 62, "symmetry": "Ag", "relative_intensity": null, "raman_active": true, "kinetic_energy": "Ba 60%, Zn 27%"}, {"frequency_cm-1": 94, "symmetry": "B3u (∥ a)", "relative_intensity": 2, "raman_active": false, "kinetic_energy": "Ba 55%, Zn 31%"}, {"frequency_cm-1": 102, "symmetry": "B1g", "relative_intensity": null, "raman_active": true, "kinetic_energy": "Zn 76%, Ba 17%"}, {"frequency_cm-1": 109, "symmetry": "B3g", "relative_intensity": null, "raman_active": true, "kinetic_energy": "Zn 66%, S 27%"}, {"frequency_cm-1": 109, "symmetry": "Au", "relative_intensity": null, "raman_active": false, "kinetic_energy": "S 51%, Ca 49%"}, {"frequency_cm-1": 122, "symmetry": "B1u (∥ c)", "relative_intensity": 4, "raman_active": false, "kinetic_energy": "S 44%, Ca 40%"}, {"frequency_cm-1": 124, "symmetry": "B2u (∥ b)", "relative_intensity": 23, "raman_active": false, "kinetic_energy": "Ba 51%, Zn 27%, S 22%"}, {"frequency_cm-1": 127, "symmetry": "Ag", "relative_intensity": null, "raman_active": true, "kinetic_energy": "Zn 40%, Ba 39%, S 20%"}, {"frequency_cm-1": 127, "symmetry": "B3u (∥ a)", "relative_intensity": 11, "raman_active": false, "kinetic_energy": "Zn 42%, Ca 29%, S 26%"}, {"frequency_cm-1": 137, "symmetry": "B2u (∥ b)", "relative_intensity": 6, "raman_active": false, "kinetic_energy": "Ca 45%, Zn 27%, S 21%"}, {"frequency_cm-1": 169, "symmetry": "B1u (∥ c)", "relative_intensity": 1, "raman_active": false, "kinetic_energy": "S 44%, Ca 29%, Zn 25%"}, {"frequency_cm-1": 179, "symmetry": "B2g", "relative_intensity": null, "raman_active": true, "kinetic_energy": "S 100%"}, {"frequency_cm-1": 180, "symmetry": "B1g", "relative_intensity": null, "raman_active": true, "kinetic_energy": "S 90%"}, {"frequency_cm-1": 202, "symmetry": "B3g", "relative_intensity": null, "raman_active": true, "kinetic_energy": "S 98%"}, {"frequency_cm-1": 203, "symmetry": "B3u (∥ a)", "relative_intensity": 100, "raman_active": false, "kinetic_energy": "S 69%, Ca 24%", "motion": "stretches Zn–S"}, {"frequency_cm-1": 207, "symmetry": "B2u (∥ b)", "relative_intensity": 0, "raman_active": false, "kinetic_energy": "Ca 58%, S 38%"}, {"frequency_cm-1": 210, "symmetry": "B1g", "relative_intensity": null, "raman_active": true, "kinetic_energy": "S 94%", "motion": "stretches Zn–S"}, {"frequency_cm-1": 215, "symmetry": "Au", "relative_intensity": null, "raman_active": false, "kinetic_energy": "Ca 51%, S 49%"}, {"frequency_cm-1": 218, "symmetry": "B1u (∥ c)", "relative_intensity": 40, "raman_active": false, "kinetic_energy": "Ca 57%, S 42%"}, {"frequency_cm-1": 223, "symmetry": "B3u (∥ a)", "relative_intensity": 13, "raman_active": false, "kinetic_energy": "S 70%, Ca 28%"}, {"frequency_cm-1": 231, "symmetry": "Ag", "relative_intensity": null, "raman_active": true, "kinetic_energy": "S 80%, Zn 20%"}, {"frequency_cm-1": 249, "symmetry": "Ag", "relative_intensity": null, "raman_active": true, "kinetic_energy": "S 96%"}, {"frequency_cm-1": 257, "symmetry": "B2u (∥ b)", "relative_intensity": 53, "raman_active": false, "kinetic_energy": "S 54%, Ca 35%"}, {"frequency_cm-1": 266, "symmetry": "B3g", "relative_intensity": null, "raman_active": true, "kinetic_energy": "S 99%"}, {"frequency_cm-1": 266, "symmetry": "B2u (∥ b)", "relative_intensity": 5, "raman_active": false, "kinetic_energy": "S 64%, Ca 36%"}, {"frequency_cm-1": 268, "symmetry": "B1u (∥ c)", "relative_intensity": 61, "raman_active": false, "kinetic_energy": "S 55%, Ca 37%"}, {"frequency_cm-1": 300, "symmetry": "B1u (∥ c)", "relative_intensity": 2, "raman_active": false, "kinetic_energy": "S 63%, Zn 23%", "motion": "stretches Zn–S"}, {"frequency_cm-1": 305, "symmetry": "Ag", "relative_intensity": null, "raman_active": true, "kinetic_energy": "S 90%", "motion": "stretches Zn–S"}, {"frequency_cm-1": 312, "symmetry": "B3g", "relative_intensity": null, "raman_active": true, "kinetic_energy": "S 67%, Zn 31%", "motion": "stretches Zn–S"}, {"frequency_cm-1": 322, "symmetry": "B2u (∥ b)", "relative_intensity": 5, "raman_active": false, "kinetic_energy": "S 71%", "motion": "stretches Zn–S"}]}, "structure": {"cell": {"a": 4.081, "b": 13.657, "c": 10.604}, "sites": [["Ba", "4c", 0, 0.2538, 0.25], ["Ca", "4a", 0, 0, 0], ["Zn", "4c", 0, 0.5349, 0.25], ["S", "4c", 0, 0.935, 0.25], ["S", "8f", 0, 0.3671, 0.5731]], "relaxed_in": "r²SCAN", "starting_structure": "a calculated one from the Open Quantum Materials Database"}, "ground_state": {"method": "r²SCAN", "program": "our DFT code", "energy_above_hull_meV_per_atom": 23, "magnetic_order": "none"}, "repeats": [{"of": "the infrared spectrum", "report": ["Where the record gives no value, any figure that this repeat has for it isn't a value either.", "The force constants were calculated again, by displacements in VASP with r²SCAN, on the first calculation's structure, with no atom relaxed again. The highest mode lies at 322 cm⁻¹. The line at 203 cm⁻¹ moves to 203. The strengths rest on Born charges from finite fields in VASP with r²SCAN. The strongest line, at 203 cm⁻¹ and of symmetry B3u, has 627 km/mol for each formula unit. All the infrared modes together have 2041, or 13.82 km/mol for each Å³. The strongest has 31% of the whole spectrum's strength."]}], "notes_on_the_results": {"notes": ["The Born charges, as means over directions and each element's atoms, are 2.78 for Ba, 2.18 for Ca, 1.74 for Zn and −2.23 for S. A line's dipole needn't follow from the mean Born charges, since their principal values run from 1.51 to 2.69 for Ca, from 1.41 to 2.07 for Zn and from −2.86 to −1.98 for S."]}, "run_times": {"this_property": ["Our DFT code, r²SCAN DFPT Γ-point phonons, permittivity and Born charges with their ground state (12 atoms, 81 k-points, further k-points of its own for the field's response): 29 s on 16 vCPUs (AMD EPYC)."]}}